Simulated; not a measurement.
{"formula": "SrY2O4", "space_group": "Cmcm", "property": "Seebeck coefficient against doping and temperature", "of": {"carriers": "electrons"}, "method": {"name": "Boltzmann equation at a constant relaxation time, on HSE06's bands with spin–orbit coupling, as our own script fitted them to its levels and r²SCAN's", "program": "The DFT code and BoltzTraP2 26.3.1", "known_error": "In our only tests with gaps over 1 eV in r²SCAN, on three oxides and TiCoSb, whose gaps reach 2.2 eV, it fell short of all 14 measured coefficients, typically by a third. Our checks add no k-points between the lines that a note describes, so a value can occasionally be off by several times what they show, above all where many bands cross near an edge, as in a supercell."}, "notes": ["Each mass is that of one parabolic band with as many electrons and the same conductivity or Seebeck coefficient.", "The values without an axis are for grains of all orientations side by side.", "While one sign of carrier conducts, the coefficient depends on how the relaxation time changes with energy, and not on its length. The second set of values has scattering in proportion to the density of states, which in doped crystals missed measurements by more, nearly always falling short, and sometimes had the wrong sign.", "The highest power factor is sought among the dopings of 10¹⁷ to 10²¹ per cm³ that give the coefficient the carriers' own sign, and leave the Fermi level within 0.5 eV of the gap.", "Doping only moves the Fermi level in the static crystal's bands, which is crude at 10²¹ per cm³. Phonon drag and polarons are left out, and whether the crystal can be so doped or so heated isn't calculated.", "The remaining notes are on the crystal's structure and ground state.", "The gap in r²SCAN is typically 20 to 30% too narrow, by our tests."], "structure": {"cell": {"a": 3.363, "b": 11.15, "c": 11.096}, "sites": [["Sr", "4c", 0, 0.1128, 0.25], ["Y", "8f", 0, 0.3669, 0.0727], ["O", "4a", 0, 0, 0], ["O", "4c", 0, 0.4545, 0.25], ["O", "8f", 0, 0.2645, 0.6087]], "relaxed_in": "r²SCAN", "starting_structure": "a calculated one from the Alexandria database"}, "values": {"net_doping_per_cm3": [1e+18, 1e+19, 1e+20, 1e+21], "seebeck_coefficient_microvolt_per_K": {"300 K": [-458, -263, -99, -24], "600 K": [-549, -352, -167, -47], "900 K": [-602, -404, -214, -69]}, "seebeck_coefficient_with_scattering_by_density_of_states_microvolt_per_K": {"300 K": [-413, -221, -70, -8], "600 K": [-502, -306, -127, -20], "900 K": [-553, -355, -168, -36]}, "seebeck_coefficient_by_axis_microvolt_per_K": {"a": {"300 K": [-458, -264, -100, -26], "600 K": [-550, -353, -168, -52], "900 K": [-604, -407, -217, -76]}, "b": {"300 K": [-458, -263, -99, -24], "600 K": [-548, -351, -167, -48], "900 K": [-602, -404, -214, -70]}, "c": {"300 K": [-457, -263, -99, -14], "600 K": [-547, -350, -166, -26], "900 K": [-596, -398, -205, -39]}}, "conductivity_over_relaxation_time_1e18_per_ohm_m_s": {"300 K": [0.04, 0.4, 4.0, 35], "600 K": [0.04, 0.4, 3.9, 35], "900 K": [0.039, 0.39, 3.9, 34]}, "conductivity_over_relaxation_time_by_axis_1e18_per_ohm_m_s": {"a": {"300 K": [0.06, 0.6, 6.0, 56], "600 K": [0.06, 0.6, 5.9, 56], "900 K": [0.059, 0.59, 5.8, 55]}, "b": {"300 K": [0.04, 0.4, 4.0, 35], "600 K": [0.039, 0.39, 3.9, 35], "900 K": [0.039, 0.39, 3.8, 34]}, "c": {"300 K": [0.02, 0.2, 2.0, 15], "600 K": [0.02, 0.2, 2.0, 14], "900 K": [0.019, 0.19, 1.9, 13]}}, "fermi_level_above_the_conduction_band_bottom_eV": {"300 K": [-0.07, -0.01, 0.1, 0.44], "600 K": [-0.2, -0.08, 0.07, 0.44], "900 K": [-0.35, -0.17, 0.04, 0.43]}, "conductivity_mass_in_electron_masses": {"300 K": [0.7, 0.7, 0.71, 0.8], "600 K": [0.71, 0.71, 0.72, 0.81], "900 K": [0.72, 0.72, 0.73, 0.82]}, "seebeck_mass_in_electron_masses": {"300 K": [0.76, 0.76, 0.77, 0.8], "600 K": [0.77, 0.77, 0.77, 0.8], "900 K": [0.77, 0.77, 0.78, 0.79]}, "highest_power_factor_over_relaxation_time_1e10_W_per_m_K2_s": {"300 K": 4.0, "600 K": 11, "900 K": 20}, "doping_at_that_power_factor_per_cm3": {"300 K": 6e+19, "600 K": 2e+20, "900 K": 3e+20}, "seebeck_coefficient_at_that_power_factor_microvolt_per_K": {"300 K": -126, "600 K": -131, "900 K": -136}, "gap_of_these_bands_eV": 4.7}, "ground_state": {"method": "r²SCAN", "program": "dft", "energy_above_hull_meV_per_atom": 32, "magnetic_order": "none"}, "notes_on_the_results": {"notes": ["The bands are r²SCAN's, corrected by a fit to HSE06's own levels at 41 k-points. Near the edges the fit misses a point that is left out of it by about 3 meV, on average.", "The bands have a gap of 4.70 eV, against a gap of 3.67 eV in r²SCAN with spin–orbit coupling.", "Within 0.3 eV of their bottom, the conduction bands have minima at the zone-boundary point k = (0, 1, 0) (one valley). Here k is in the reciprocal axes of the conventional cell. Valleys with a barrier of under 15 meV between them count as one. Where two bands cross, the interpolation can make the crossing look like a valley.", "The sums count the calculated bands' states within 1.2 eV of the band edges, with BoltzTraP2's limit on the Fermi function's argument (fd._FD_XMAX) set to 60. For the second set, our script finds the mean squared velocity at each energy in bins of 0.005 meV, on up to eight randomly shifted k-meshes.", "BoltzTraP2 interpolated the bands from 765 k-points that symmetry leaves distinct, and misses further points near the edges by about 1 meV. The crystal's lattice planes lie up to 11.1 Å apart, so each k-point near a band edge was put on a line of 16 across the zone, at right angles to those planes. As a check, the sums were repeated with lines of half as many, and with a Fourier series that is smoother from one line to the next, each time with other random shifts. That changes the given tables of Seebeck coefficients and conductivities by 4% or less, with a coefficient's size taken as at least 86 μV/K and at most 500.", "The remaining notes are on the crystal's structure and ground state.", "The crystal lies 32 meV per atom above another structure of this formula, a measured one (COD 2002282) in space group Pnma."]}, "run_times": {"this_property": ["r²SCAN+SOC single point with band energies, 4 runs (14 atoms, 48 k-points): from 11 s (bands at 11 k-points) to 34 s (bands at 120 k-points) on 16 vCPUs (AMD EPYC), summing to 86 s.", "Gaussian-process model of a hybrid's correction to the bands, 3 runs: 2 s each on 4 vCPUs (AMD EPYC), summing to 6 s.", "HSE06+SOC single point with band energies, 2 runs (14 atoms, 24 k-points, light settings): 46 s (bands at 12 k-points) and 54 s (bands at 18 k-points) on 16 vCPUs (AMD EPYC).", "r²SCAN+SOC single point with band energies, 5 runs (14 atoms, 48 k-points): from 31 s to 69 s (both of those: bands at 121 k-points) on 16 vCPUs (Intel Xeon), summing to 4.8 min.", "BoltzTraP2, band interpolation and Boltzmann transport, 3 runs (14 atoms, 14 bands): from 21 s (417 irreducible k-points) to 35 s (765 irreducible k-points) on 4 vCPUs (AMD EPYC), summing to 83 s.", "BoltzTraP2, band interpolation and search for valleys (14 atoms, 14 bands, 169 irreducible k-points): 3 s on 4 vCPUs (AMD EPYC).", "Together these used 2.2 vCPU-hours."]}}